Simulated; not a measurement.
{"formula": "BaSi2O4(OH)2·2H2O", "space_group": "P2_1/c", "property": "band gap", "method": {"name": "HSE06, without phonons or spin–orbit coupling, but for the values that name the coupling", "program": "dft"}, "values": {"band_gap_eV": 7.02, "gap_type": "direct", "valence_top_at": "Γ", "conduction_bottom_at": "Γ", "least_direct_gap_eV": 7.02, "band_gap_with_spin_orbit_eV": 7.02}, "structure": {"cell": {"a": 7.859, "b": 10.577, "c": 8.447, "beta": 94.83}, "sites": [["Ba", "4e", 0.2042, 0.1487, 0.1237], ["H", "4e", 0.0036, 0.6113, 0.0464], ["H", "4e", 0.0677, 0.6383, 0.726], ["H", "4e", 0.1142, 0.0833, 0.8024], ["H", "4e", 0.1681, 0.0379, 0.4949], ["H", "4e", 0.182, 0.6705, 0.2367], ["H", "4e", 0.415, 0.5672, 0.1593], ["Si", "4e", 0.299, 0.7451, 0.9683], ["Si", "4e", 0.4904, 0.1165, 0.7735], ["O", "4e", 0.0053, 0.5697, 0.671], ["O", "4e", 0.1212, 0.1194, 0.4577], ["O", "4e", 0.1441, 0.7098, 0.3374], ["O", "4e", 0.2341, 0.6286, 0.0684], ["O", "4e", 0.306, 0.1508, 0.8214], ["O", "4e", 0.3564, 0.634, 0.5827], ["O", "4e", 0.4659, 0.7107, 0.8731], ["O", "4e", 0.4827, 0.0302, 0.2807]], "relaxed_in": "r²SCAN", "starting_structure": "a measured one from the Crystallography Open Database"}, "ground_state": {"method": "r²SCAN", "program": "dft", "energy_above_hull_meV_per_atom": 0, "band_gap_eV": 5.87, "magnetic_order": "none"}, "notes_on_the_results": {"notes": ["Spin–orbit coupling doesn't change the gap in r²SCAN on this structure, and so is taken not to change HSE06's."], "on_the_method": {"known_error": "In our tests on 19 crystals other than halides to which it gave over 6 eV, HSE06 missed the measured gap, mostly an edge of absorption, by 0.65 eV on average, and was usually too narrow."}}, "run_times": {"this_property": ["HSE06 single point with band energies (68 atoms, 8 k-points, bands at 4 k-points): 38 s on 32 vCPUs (AMD EPYC).", "r²SCAN+SOC single point with band energies (68 atoms, 16 k-points, with a search for the band edges over many further k-points): 42 s on 16 vCPUs (AMD EPYC).", "Together these used 31 vCPU-minutes.", "Of these, the runs added for a study of the band edges with spin–orbit coupling (methods run: r²SCAN+SOC) used 11 vCPU-minutes.", "A calculation may also rest on runs that weren't added for it."]}}